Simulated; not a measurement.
{"formula": "C9H8N2O7", "space_group": "Fdd2", "property": "Bader charges", "method": {"name": "r²SCAN+rVV10, with Bader's analysis of the density", "program": "our DFT code", "known_error": "In our tests on over 100 crystals, our DFT code's and VASP's mean charges of an element differed by 0.01 e in the median, and by about 0.3 e at most, in perchlorates, where our DFT code's match a calculation with all the electrons."}, "notes": ["Sites are numbered by element in the order of the structure's list, and are given only where an element's atoms differ by 0.05 e or more.", "A Bader charge is not an oxidation state: in a salt it's usually smaller, and in an alloy it also counts how the atoms share the space.", "Our own script averages the atoms' charges, and gives any maximum of the density on a bond between two like atoms of a non-metal or metalloid to those atoms.", "The remaining notes are on the crystal's structure and ground state.", "In a crystal of molecules, the gap in r²SCAN+rVV10 was typically 35 to 45% narrower than by G₀W₀ in our tests."], "values": {"mean_charges_e": {"C": 0.92, "H": 0.1, "O": -1.08, "N": -0.73}, "charges_of_unlike_sites_e": {"C1": 2.27, "C2": 1.51, "C3": -0.03, "C4": 0.01, "C5": 1.5, "O1": -1.22, "O2": -1.21, "O3": -0.73, "O4": -1.23}, "mean_basin_volumes_Å3": {"C": 6.7, "H": 5.8, "O": 16.0, "N": 9.9}}, "structure": {"cell": {"a": 13.173, "b": 14.254, "c": 10.178}, "sites": [["C", "8a", 0, 0, 0], ["C", "16b", 0.007, 0.2197, 0.2378], ["C", "16b", 0.0228, 0.136, 0.6166], ["C", "16b", 0.0657, 0.2342, 0.6438], ["C", "16b", 0.0777, 0.3683, 0.1861], ["H", "16b", 0.0116, 0.1233, 0.5118], ["H", "16b", 0.0689, 0.2775, 0.5555], ["H", "16b", 0.0707, 0.0796, 0.6549], ["H", "16b", 0.1084, 0.4836, 0.9358], ["O", "8a", 0, 0, 0.8833], ["O", "16b", 0.0053, 0.1432, 0.2881], ["O", "16b", 0.0808, 0.0144, 0.081], ["O", "16b", 0.1068, 0.1779, 0.9358], ["N", "16b", 0.0845, 0.2854, 0.2569]], "relaxed_in": "r²SCAN+rVV10", "starting_structure": "a measured one from the Crystallography Open Database"}, "ground_state": {"method": "r²SCAN+rVV10", "program": "our DFT code", "energy_above_hull_meV_per_atom": 323, "magnetic_order": "none"}, "run_times": {"this_property": ["Our DFT code, r²SCAN+rVV10 single point with Bader charges (52 atoms, 105 k-points): 54 s on 16 vCPUs (Intel Xeon)."]}}